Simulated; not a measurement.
{"formula": "CeWO4Cl", "space_group": "Pc", "property": "a calculation that gave no result", "of": "relaxed structure and ground state", "method": {"name": "PBE", "program": "VASP 6.6.1", "in_general": "The crystal is relaxed with density functional theory in VASP, a plane-wave PAW code, using PBE, a GGA functional, with spin. DFT starts from a learned potential's guess (PET-MAD or PET-OMat) where that lies near the starting structure, and from the starting structure too where the guess goes far. A few collinear magnetic orders are tried wherever a moment survives, and the relaxation keeps the starting symmetry unless such an order lowers it. All this is at 0 K, for perfectly ordered crystals, without zero-point energy, spin–orbit coupling, a Hubbard U or long-range dispersion forces. VASP gives the energies, forces and stresses, and our own optimiser moves the atoms and the cell, with the stress corrected for the finite cutoff."}, "notes": ["Its times may leave out other runs that it had begun."], "structure": {"relaxed_in": null, "starting_structure": "a measured one from the Crystallography Open Database", "before_relaxation": {"space_group": "Pc", "cell": {"a": 19.606, "b": 5.895, "c": 7.801, "beta": 101.47}, "sites": [["Ce", "2a", 0, 0.0523, 0], ["Ce", "2a", 0.2076, 0.447, 0.8499], ["Ce", "2a", 0.5, 0.0542, 0.7458], ["Ce", "2a", 0.7077, 0.4475, 0.1028], ["W", "2a", 0.2817, 0.0029, 0.1087], ["W", "2a", 0.4254, 0.4984, 0.9294], ["W", "2a", 0.7819, 0.0014, 0.9141], ["W", "2a", 0.9262, 0.497, 0.7389], ["O", "2a", 0.2398, 0.276, 0.586], ["O", "2a", 0.2408, 0.2702, 0.1498], ["O", "2a", 0.2746, 0.0764, 0.8788], ["O", "2a", 0.335, 0.494, 0.9282], ["O", "2a", 0.3714, 0.008, 0.673], ["O", "2a", 0.4269, 0.4361, 0.705], ["O", "2a", 0.47, 0.243, 0.0193], ["O", "2a", 0.4741, 0.2338, 0.4542], ["O", "2a", 0.7403, 0.2711, 0.8424], ["O", "2a", 0.7413, 0.2776, 0.3952], ["O", "2a", 0.7705, 0.0649, 0.1379], ["O", "2a", 0.834, 0.487, 0.669], ["O", "2a", 0.8715, 0.028, 0.4291], ["O", "2a", 0.9343, 0.4565, 0.9679], ["O", "2a", 0.9731, 0.239, 0.2623], ["O", "2a", 0.9741, 0.2463, 0.7056], ["Cl", "2a", 0.0917, 0.4903, 0.0445], ["Cl", "2a", 0.1145, 0.0108, 0.8077], ["Cl", "2a", 0.5919, 0.4882, 0.7957], ["Cl", "2a", 0.615, 0.0153, 0.0579]]}}, "notes_on_the_results": {"notes": ["It was stopped before it finished."]}, "run_times": {"this_calculation": ["The learned potential PET-MAD, first guess at the structure, which DFT may not use (56 atoms): 25 s on 4 vCPUs (AMD EPYC).", "VASP, PBE single point, 2 runs (56 atoms, 9 k-points, spin-polarised, light settings): 1.7 h each on 32 vCPUs (AMD EPYC).", "The learned potential PET-OMat, finite-difference Hessian to precondition DFT's relaxation, 2 runs (56 atoms): 26 to 28 s each on 4 vCPUs (AMD EPYC).", "VASP, PBE relaxation, unfinished, 2 runs (56 atoms, spin-polarised): 5.0 h (32 k-points) and 10 h (9 k-points) on 32 vCPUs (AMD EPYC).", "Together these used 591 vCPU-hours."]}}